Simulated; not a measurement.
{"formula": "NaTa3O8", "space_group": "Ibam", "property": "point defect", "of": {"defect": "O vacancy", "site": ["O", "16k", 0.1947, 0.358, 0.2968]}, "method": {"name": "DD-RSH-CAM supercell at one k-point, with the atoms held where r²SCAN left them after a search in PBEsol, and corrected for its size", "program": "VASP 6.6.1, with our DFT code for the band gap and the permittivities, and pydefect 0.10.1 for the correction", "known_error": "Seven anion vacancies' levels were 0.2 eV from measured ones on average."}, "notes": ["Charges from +2 to 0 were calculated, in a supercell of 96 atoms whose images lie 10.1 Å apart. There, at one mean-value k-point, away from Γ, VASP relaxed nine defect structures with PBEsol, and then, with r²SCAN, the best at each charge that the defect held. A relaxation stops, often at its first step in the second functional, once it is predicted to gain under 4 meV more in the first or 8 meV in the second, and that gain is counted. One that runs out of steps may have up to 50 meV left. The size correction (after Kumagai and Oba) uses a static permittivity of 22 to 74 by axis. Of three sites it is on the one that is lowest at a charge of +2, by 0.04 and 1.17 eV in PBEsol. Its other charges were started only there, and on another site its levels may differ.", "VASP then ran DD-RSH-CAM on four of the defect's structures and on the perfect cell, with the atoms held. Those are the states that were stable in r²SCAN or might become so, and the hybrid hasn't tested any other charge. The valence-band top is the perfect cell's highest level, moved by r²SCAN's step from its k-point to the true top, and the gap of 5.2 eV is DD-RSH-CAM's by our DFT code. These values leave out spin–orbit coupling, which hardly changes the ground state's gap. DD-RSH-CAM's share of exact exchange falls from 100% at short range to 19% at long range, which is the inverse of the crystal's electronic permittivity, and is half way between at 0.3 Å. Where a band edge is made of d levels whose shell isn't full, DD-RSH-CAM's gap can be far too wide: by 1 to 3 eV in the monoxides from MnO to NiO (Liu et al., 2020, J. Phys.: Condens. Matter 32, 015502). In our tests it is 0.7 eV too wide in TiO₂, whose shell is empty, and in LiCoO₂, whose cobalt has no moment, it is 6.5 eV where HSE06 gives 4.2.", "The remaining notes are on the crystal's structure and ground state.", "A real form can lie above another if it is made at high pressure or temperature. DFT can also misrank two forms, as r²SCAN puts rutile above anatase, and hcp Co above bcc.", "In a wide-gap oxide of Ti, V, Nb, Ta, Mo or W, the gap in r²SCAN is typically 0 to 15% below the measured edge of absorption, by our tests."], "caution": "Some of these results are doubtful; see the notes after them.", "structure": {"cell": {"a": 7.244, "b": 10.411, "c": 7.024}, "sites": [["Na", "4a", 0, 0, 0.25], ["Ta", "4b", 0.5, 0, 0.25], ["Ta", "8j", 0.2395, 0.2628, 0], ["O", "8j", 0.0112, 0.8272, 0], ["O", "8j", 0.115, 0.4298, 0], ["O", "16k", 0.1947, 0.358, 0.2968]], "relaxed_in": "r²SCAN", "starting_structure": "a measured one from the Crystallography Open Database"}, "values": {"host_band_gap_eV": 5.22, "stable_charges": [2, 1, 0], "further_charges_may_be_stable": true, "transition_levels": [{"charges": "+2/+1", "above_valence_band_eV": 4.41, "below_conduction_band_eV": 0.81}, {"charges": "+1/0", "above_valence_band_eV": null, "below_conduction_band_eV": null}]}, "ground_state": {"method": "r²SCAN", "program": "our DFT code", "energy_above_hull_meV_per_atom": 8, "magnetic_order": "none"}, "notes_on_the_results": {"notes": ["A carrier that is widely spread in r²SCAN isn't shown to be localised in the hybrid. In so small a cell its exchange with itself and the size correction then make its level too deep, so that isn't settled.", "As the Fermi level rises through the gap, the defect's charge goes from +2 to +1, then 0. (+2/+1) lies 4.41 eV above the valence-band top and 0.81 eV below the conduction-band bottom. (+1/0) isn't settled, and came out 5.10 eV above the valence-band top and 0.12 eV below the conduction-band bottom. No negative state was found to be stable in the gap.", "Counting from the valence-band top, the study from r²SCAN's energies, in HSE06's gap of 4.2 eV, has (+2/+1) at 3.47 eV; (+1/0) not settled. That puts (+2/+1) 0.76 eV below HSE06's conduction-band bottom. That study's energy at a charge of +1 isn't plain r²SCAN's, whose self-interaction tends to spread a carrier. The trapped electron's energy is taken from its orbital, as calculated in the same structure without that carrier. Not all of that study's levels are settled.", "At a charge of +2, one O atom nearby moves 1.2 Å, to lie between two empty sites, and then has 2 Ta at 1.93 Å. At a charge of +1, with one unpaired electron and 54% of the atoms' spin on one Ta, one O atom nearby moves 2.1 Å, into the empty site (so that the vacancy is then on that atom's site), and then has 3 Ta at 2.00 to 2.16 Å. At a charge of 0, its 3 nearest Ta (at first 1.96 to 2.33 Å away) move by up to 0.2 Å inwards, and its nearest O (at first 2.29 Å away) moves about 0.1 Å inwards.", "With self-interaction taken out, the study in r²SCAN traps an electron 0.76 eV from the conduction-band bottom, at a charge of +1. Methods can differ by half an eV or more on such a carrier, even on one structure.", "No run was made at a negative charge, since the search stops where PBEsol shows no level of the defect's own for more electrons, so such a state isn't ruled out.", "At a charge of +1 the vacancy has moved from the site that is named to a neighbouring one, which may be of another kind. Only the nearest neighbours are listed, so longer bonds may be left out.", "The remaining notes are on the crystal's structure and ground state.", "The crystal lies 8 meV per atom above another structure of this formula, one built by analogy with a form of LiTa₃O₈, in space group C2/c."]}, "run_times": {"this_property": ["Our DFT code, r²SCAN DFPT permittivity and Born charges with their ground state (24 atoms, 48 k-points, further k-points of its own for the field's response): 20 s on 4 vCPUs (AMD EPYC 9R45).", "Our DFT code, RPA@r²SCAN dielectric matrix at one q-point with its ground state (24 atoms, 4 k-points, 1,105 empty bands, 150 eV screening cutoff): 33 s on 16 vCPUs (Intel Xeon).", "Our DFT code, DD-RSH-CAM single point (24 atoms, 3×3×3 k-mesh): 33 s on 16 vCPUs (Intel Xeon).", "Our DFT code, DD-RSH-CAM's screened stand-in single point with band energies (24 atoms, 3×3×3 k-mesh, bands at 3 k-points): 65 s on 16 vCPUs (Intel Xeon).", "Our DFT code, r²SCAN single point (24 atoms, 48 k-points): 17 s on 4 vCPUs (Intel Xeon Platinum 8488C).", "Our DFT code, HSE06 single point with band energies (24 atoms, 3×3×3 k-mesh, bands at 3 k-points): 69 s on 16 vCPUs (Intel Xeon).", "Our DFT code, r²SCAN single point with band energies (24 atoms, 4×4×4 k-mesh, bands at 4 k-points): 18 s on 4 vCPUs (Intel Xeon).", "Our DFT code, r²SCAN DFPT Γ-point phonons, permittivity and Born charges with their ground state (24 atoms, 48 k-points, further k-points of its own for the field's response): 2.7 min on 4 vCPUs (Intel Xeon 6975P-C).", "pydefect, finite-size charge corrections, 15 runs: 2 to 3 s each on 4 vCPUs, summing to 33 s.", "Its runs, timed or not, include those on the perfect crystal, and the semilocal search for the defect's structures."]}}